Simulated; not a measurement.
{"formula": "Ta3WMo", "space_group": "C2/m", "property": "optical response and colour of a metal", "method": {"name": "r²SCAN", "program": "dft", "known_error": "In our tests on 21 metals, its reflectance near 633 nm missed the measured one by 4 percentage points in the median, but by 19 to 28 in copper, TiN and AuAl₂, and in an earlier test by 38 in VN."}, "notes": ["The spectrum is that of independent particles, without local fields or spin–orbit coupling. The free electrons' damping isn't calculated, but taken as 0.1 eV. The transitions between bands are smeared by 0.1 eV, and their lifetimes, which would smooth peaks and dips, are left out.", "A reflectance is a flat surface's at normal incidence, and the colour is that of its mirror reflection in daylight. They and ε are means over polarisations. The film is free-standing and has that mean ε, and the sunlight is AM1.5G. The sphere is far smaller than the wavelength, and a value for a range is a mean over photon energy.", "The lowest plasmon is taken as the first energy at which ε₁ rises through zero with an ε₂ under 2, or under 5 if that zero is sharp. The strongest peak of energy loss can lie far higher. Over 8 eV ε₁ often grazes zero, so the plasmon can be many eV wide, and another zero could have counted. Its energy hasn't been tested against measurement."], "structure": {"cell": {"a": 13.313, "b": 4.563, "c": 5.648, "beta": 97.82}, "sites": [["Ta", "4i", 0.0063, 0, 0.2514], ["Ta", "4i", 0.2017, 0, 0.6501], ["Ta", "4i", 0.3948, 0, 0.0451], ["W", "4i", 0.4037, 0, 0.5459], ["Mo", "4i", 0.1993, 0, 0.1515]], "relaxed_in": "r²SCAN", "starting_structure": "a calculated one from the Alexandria database"}, "values": {"unscreened_plasma_energy_of_free_electrons_eV": 6.03, "least_unscreened_plasma_energy_over_polarisations_eV": 5.6, "polarisation_of_plasmon_and_onset": "in the direction in which the crystal conducts best", "lowest_plasmon_eV": 14.84, "interband_onset_eV": null, "reflectance_percent": {"450 nm": 51, "550 nm": 54, "633 nm": 55, "650 nm": 56}, "permittivity_at_633_nm": {"ε1": -0.26, "ε2": 22}, "interband_ε2": {"0.5 eV": 73, "0.75 eV": 46, "1 eV": 32, "1.25 eV": 26, "1.5 eV": 22, "2 eV": 22, "3 eV": 19, "5 eV": 18}, "plasmonic_quality_−ε1/ε2_at_633_nm": 0.01, "colour_CIELAB": {"L*": 78, "a*": 0, "b*": 3, "C*": 3}, "sunlight_absorbed_by_an_opaque_piece_percent": 36, "daylight_through_a_10_nm_film_percent": 21, "width_of_hyperbolic_range_eV": 0.0, "absorption_of_a_small_sphere_in_water_um2_per_um3": {"400 to 700 nm": 12, "700 to 1350 nm": 5.0}, "mean_interband_ε2_from_800_to_2500_nm": 36}, "ground_state": {"method": "r²SCAN", "program": "dft", "energy_above_hull_meV_per_atom": 0, "magnetic_order": "none"}, "notes_on_the_results": {"notes": ["The DFT code found the electrons' ground state again for the spectrum, with its own PAW datasets, at the structure that an earlier build had relaxed. Since the spectrum nears the absorption edge of a shell in those datasets' cores, the DFT code then generated new datasets on the fly, with more valence electrons, and repeated the SCF. The spectrum is from those. The spectrum's ε₁ includes, at each photon energy, the part from the empty bands above those that are summed, and from the atoms' cores where their datasets allow that.", "The free electrons' plasma energy is 6.03 eV (6.4 at 13° from c, 6.1 along b and 5.6 at 21° from a). The plasmon is given for light polarised in the direction in which the crystal conducts best. That polarisation's ε₁ first rises through zero at 1.87 eV, but with an ε₂ of 20 that is too damped to count as a plasmon. The lowest zero that is sharp, or has little loss, is the plasmon at 14.84 eV.", "For light polarised in the direction in which the crystal conducts best, the ε₂ of the transitions between bands is already over 1 at 0.3 eV, the lowest energy that is looked at, so no onset is given. A clear window, in which it stays under 1 just above the plasmon, is looked for only where the plasmon lies under 5 eV.", "At 633 nm, by axis, ε is −2.1 + 24i nearly perpendicular to the bc plane, 0.59 + 22i along b and 0.69 + 20i at 5° from c. Depending on the polarisation, the reflectance runs from 53 to 58%, a contrast of 5 points.", "The absorption of a small sphere of it in water has no strong, clear peak between 0.5 and 5 eV, but rises to 29 μm² per μm³ by 5 eV. The sphere's plasmon needs ε₁ near −3.5 and a small ε₂.", "From 1.83 eV to 2.40 eV, ε₁ is negative for one polarisation and positive for another, and that is the widest of several such stretches. But to count as hyperbolic it has to be larger in size than ε₂ in both, and no such range is 0.05 eV wide. Within that stretch it comes nearest at 2.07 eV, where ε is −1.4 + 23i perpendicular to the bc plane and 1.2 + 20i along c."]}, "run_times": {"this_property": ["r²SCAN single point with independent-particle optics (10 atoms, 384 k-points, 103 empty bands, k·p interpolation between the k-points): 2.7 min on 16 vCPUs (Intel Xeon)."]}}